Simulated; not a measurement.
{"material": "amorphous In₅₁Ga₃₉Zn₁₀ oxide", "family": "amorphous oxide semiconductors", "design": {"base": "In", "second": "Zn", "second_percent": 10, "third": "Ga", "third_percent": 39, "fourth": null, "fourth_percent": 0}, "nominal_atomic_percent": {"Ga": 15.92, "In": 20.82, "O": 59.18, "Zn": 4.08}, "method": "The learned potential PET-MAD-S 1.6 cooled 6 melts of about 98 atoms (starting temperature 3000 to 3600 K) at 67 to 80 K/ps, with its pressure corrected to DFT's, to 45% of their starting temperature, and then to 300 K in a few ps. r²SCAN+rVV10 then relaxed each glass's atoms and volume at 0 K. Springs kept the hot anions from pairing. So fast a quench leaves more disorder than a real glass has, and the composition may really crystallise or unmix. VASP then calculated the cells in r²SCAN+rVV10 at one k-point, without spin. A cell counts as relaxed if no force is over 0.15 eV/Å. A learned potential proposes how the ions follow a strain or a field, and directions in which it slides are pinned. That can leave one cell's modulus a fifth too high. The moduli are Voigt's averages, an upper bound. Neighbours are counted within 1.32 times the cation's usual distance to its three nearest anions, and their means are over the cations. The mean bond length averages each kind of bond's median. The formation energy is from the elements' crystals and molecules, whose runs had their own cutoff and k-meshes, with no correction. The electrons' responses are plain r²SCAN's. ε∞ is from our DFT code, by perturbation theory on a 3×3×3 mesh, with the cells as VASP had relaxed them. The ions' part of κ is VASP's, with Born charges from a finite field at one k-point. The spectrum is VASP's, of independent electrons on a 3×3×3 mesh, with the empty bands raised by HSE06's shift. Tauc's line is fitted where α is 30,000 to 200,000 per cm, and no gap is given where it ends well below the cells' lowest transitions. The index is at 633 nm, from our DFT code's ε∞, with that spectrum's dispersion.", "check_against_measurements": {"summary": "Against measurements on dense films and bulk glasses of oxides and oxynitrides, this method's mean error, and its root-mean-square error in a change, were: density 1% low and 5% (45 cases); Young's modulus 18% low and 21% (29 cases); index 1% high and 3% (34 cases); dielectric constant κ 3% low and 37% (76 cases); Tauc gap 13% low and 23% (31 cases, and 1 with no value). Over amorphous materials of all sorts, they were 1% high and 2% for 50 bond lengths, and 1% high and 13% for 53 coordination numbers. No formation energy or thermal conductivity was compared. Those cases had ε∞ from VASP's finite field at one k-point, so the index and κ with our DFT code's ε∞ haven't been compared with measurements.", "properties": {"density": {"bar": "met", "least_change_taken_as_resolved": "12%"}, "Young's modulus": {"bar": "missed, with an error in a change of 21% (23% among films), against a bar of 11% and 64% for predicting no change", "least_change_taken_as_resolved": "26%"}, "refractive index": {"bar": "missed, with an error in a change of 4.1% among films, against a bar of 3.5% and 19% for predicting no change", "least_change_taken_as_resolved": "7%"}, "dielectric constant κ": {"bar": "missed, with an error in a change of 37% (45% among films), against a bar of 15% and 90% for predicting no change", "least_change_taken_as_resolved": "57%"}, "mean bond length": {"bar": "missed, with an error in a change of 2.7% among films, against a bar of 2% and 22% for predicting no change", "least_change_taken_as_resolved": "4%"}, "mean coordination number": {"bar": "missed, with an error in a change of 13% (15% among films), against a bar of 10% and 69% for predicting no change", "least_change_taken_as_resolved": "17%"}}}, "density_g_per_cm3": {"mean": 6.161, "standard_error": 0.022, "cells": 6}, "youngs_modulus_gpa": {"mean": 106.169, "standard_error": 4.265, "cells": 6}, "refractive_index": {"mean": 2.096, "standard_error": 0.006, "cells": 4}, "static_dielectric_constant": {"mean": 14.43, "standard_error": 0.753, "cells": 4}, "mean_coordination": {"mean": 4.975, "standard_error": 0.031, "cells": 6}, "mean_bond_length_angstrom": {"mean": 2.045, "standard_error": 0.002, "cells": 6}, "formation_energy_ev_per_atom": {"mean": -1.848, "standard_error": 0.005, "cells": 6}, "reuss_lower_bound_on_youngs_modulus_gpa": 93.808, "neighbours": {"Ga": {"O": {"number": 4.447, "median_distance_angstrom": 1.881}}, "In": {"O": {"number": 5.516, "median_distance_angstrom": 2.156}}, "O": {"Ga": {"number": 1.201, "median_distance_angstrom": 1.881}, "In": {"number": 1.934, "median_distance_angstrom": 2.156}, "Zn": {"number": 0.296, "median_distance_angstrom": 1.986}}, "Zn": {"O": {"number": 4.292, "median_distance_angstrom": 1.986}}}, "notes_on_the_results": {"remarks": ["HSE06's highest filled and lowest empty levels at Γ, which may be a defect's, lie 2.18, 2.09, 2.33, 2.44 eV apart in the cells. It puts the six levels on each side of the gap 1.15 eV further apart, on average, than r²SCAN does.", "No Tauc gap is given, since the fitted line ends below the cells' lowest transitions.", "The cells' own indices are 2.109, 2.100, 2.082, 2.090, and those cells' mean density is 6.177 g/cm³."]}, "run_times": ["r²SCAN response to a field in our DFT code, 4 runs (98 atoms): 26 to 33 s each on one H100."]}